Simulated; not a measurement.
{"formula": "AgNiTe2", "space_group": "R-3m", "property": "band gap", "method": {"name": "HSE06, without phonons or spin–orbit coupling", "program": "dft", "known_error": "In our tests HSE06 left no gap in two magnets that are measured to have one of about 1 eV or more."}, "notes": ["The calculation keeps the crystal's symmetry, so it could miss a gap that needs orbitals or charges to order, or atoms to pair."], "caution": "Some of these results are doubtful; see the notes after them.", "values": {"band_gap_eV": 0.0, "sizes_of_the_largest_moments_within_atomic_spheres_μB": {"Ni": 1.13}}, "structure": {"cell": {"a": 3.831, "c": 20.59}, "sites": [["Ag", "3a", 0, 0, 0], ["Ni", "3b", 0, 0, 0.5], ["Te", "6c", 0, 0, 0.2359]], "relaxed_in": "r²SCAN", "starting_structure": "a calculated one from the Alexandria database"}, "ground_state": {"method": "r²SCAN", "program": "dft", "energy_above_hull_meV_per_atom": 88, "band_gap_eV": 0.0, "band_gap_with_spin_orbit_eV": 0.0, "magnetic_order": "ferromagnetic", "kind_of_order_is_decided_in_this_method": false}, "notes_on_the_results": {"notes": ["Neither spin has a gap at the Fermi level in HSE06.", "HSE06's run for the gap ends with other moments than the ground state's: the net moment per formula unit goes from 0.54 to 1.13 μB.", "The remaining notes are on the crystal's structure and ground state.", "The magnetic order is undecided, since the lowest states are too close to rank with confidence. DFT often gives a metal weak moments that the real one lacks, so this one's may not be real."]}, "run_times": {"this_property": ["HSE06 single point with band energies, 2 runs (4 atoms, 196 k-points, bands at 7 k-points, spin-polarised): 69 to 75 s each on 16 vCPUs (Intel Xeon).", "PBEsol+U single point, 6 runs (4 atoms, 32 k-points, spin-polarised): 4 to 10 s each on 4 vCPUs (Intel Xeon), summing to 39 s.", "PBEsol+U search for the lowest filling of the orbitals (4 atoms, 32 k-points, spin-polarised, light settings): 5 s on 4 vCPUs (Intel Xeon).", "Together these used 41 vCPU-minutes."]}}